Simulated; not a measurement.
{"formula": "Ti8Si2Sb", "space_group": "C2/m", "property": "Mössbauer parameters", "of": {"nucleus": "121Sb"}, "method": {"name": "r²SCAN", "program": "dft", "known_error": "In our tests its isomer shifts missed 16 measured ones by 0.5 mm/s on average, and its quadrupole couplings missed 83 measured ones of various elements, three of them Sb's, by 10% in the median."}, "notes": ["The parameters are for atoms at rest. Velocities are for the γ ray of 37.13 keV. The coupling is eQVzz, for the ground level's tabulated quadrupole moment Q of −543 mb (Stone, IAEA, INDC(NDS)-0833, 2021).", "The hyperfine field rests on the calculated magnetic order, leaves out its orbital and dipolar parts, and isn't given as a value. At Sb in Pd₂MnSb it was 15% too large (Phys. Rev. C 13, OSTI 7362589).", "The isomer shift is against InSb, from the density at the nucleus by a straight line that is fitted to the measured shifts of 16 sites. In our tests that line put InSb itself at +0.47 mm/s, and not at zero. How well it ranks similar crystals hasn't been tested.", "Spin–orbit coupling is left out, which can move the gradients at and beside Sb. In our tests it moved some heavy elements' by next to nothing, and Bi's in Bi₂Se₃ by over half.", "The gradients are those of the magnetic state, whose order, uneven filling of the orbitals or slight distortion can give a site a gradient or an asymmetry that the structure's symmetry forbids.", "The remaining notes are on the crystal's structure and ground state.", "r²SCAN can give a metal moments that are too large, or that the real one lacks, and can choose the wrong order."], "caution": "The crystal's structure or ground state is in some doubt; see the notes after the results.", "structure": {"cell": {"a": 14.717, "b": 4.039, "c": 6.981, "beta": 117.69}, "sites": [["Ti", "4i", 0.0895, 0, 0.4611], ["Ti", "4i", 0.1779, 0, 0.9097], ["Ti", "4i", 0.321, 0, 0.722], ["Ti", "4i", 0.4604, 0, 0.2487], ["Si", "4i", 0.3019, 0, 0.3286], ["Sb", "2a", 0, 0, 0]], "relaxed_in": "r²SCAN", "starting_structure": "a calculated one from the Alexandria database"}, "values": {"sites": {"Sb": {"isomer_shift_mm_per_s": 2.57, "quadrupole_coupling_mm_per_s": -3.64, "Vzz_1e21_V_per_m2": 8.3, "asymmetry": 0.8, "Vzz_axis": "at 62° to its shortest bond (to Ti)", "contact_hyperfine_field_T": null}}}, "ground_state": {"method": "r²SCAN", "program": "dft", "energy_above_hull_meV_per_atom": 81, "magnetic_order": "antiferromagnetic", "kind_of_order_is_decided_in_this_method": false}, "notes_on_the_results": {"notes": ["At Sb the calculation gives a contact hyperfine field of zero.", "By Löwdin's projections, Sb's valence shell holds 1.53 s and 3.93 p electrons, of which the p orbital along the axis of Vzz holds 1.28 electrons, and the two across it 1.33 each on average. These counts move charge from anions to cations, so they compare only between sites with like neighbours, and to about 0.03 electron. In our tests an imbalance of under 0.2 electron followed the gradient poorly. In a few test crystals an s electron was worth about −19 mm/s of shift, and a p electron +1.", "The remaining notes are on the crystal's structure and ground state.", "The magnetic order is undecided, since the lowest states are too close to rank with confidence."]}, "run_times": {"this_property": ["r²SCAN single point with electric field gradients, 2 runs (22 atoms, spin-polarised): 36 s (240 k-points) and 2.6 min (540 k-points) on 16 vCPUs.", "r²SCAN single point (22 atoms, 240 k-points, spin-polarised): 1.7 min on 16 vCPUs (Intel Xeon).", "Together these used 78 vCPU-minutes."]}}